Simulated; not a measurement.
{"formula": "LaRhO3", "space_group": "Pnma", "property": "point defect", "of": {"defect": "La vacancy"}, "method": {"name": "HSE06 supercell at one k-point, with the atoms held where r²SCAN left them after a search in PBEsol, and corrected for its size", "program": "VASP 6.6.1, with our DFT code for the band gap and the permittivities, and pydefect 0.10.1 for the correction", "known_error": "This sort of defect wasn't checked systematically, but donors' levels deeper than 0.1 eV were 0.3 eV from measured ones on average, and anion vacancies' 0.5 eV."}, "notes": ["Charges from +1 to −3 were calculated, in a supercell of 80 atoms whose images lie 11.0 Å apart. There, at one mean-value k-point, away from Γ, VASP relaxed 38 defect structures with PBEsol, and then, with r²SCAN, the best at each charge that the defect held. A relaxation stops, often at its first step in the second functional, once it is predicted to gain under 4 meV more in the first or 8 meV in the second, and that gain is counted. One that runs out of steps may have up to 50 meV left. The size correction (after Kumagai and Oba) uses a static permittivity of 21 to 22 by axis.", "Each charge's spin was chosen at a k-point that splits degenerate levels, and in PBEsol unless another came close there, so a higher one may be the true one."], "caution": "The crystal's structure or ground state is in some doubt; see the notes after the results.", "structure": {"cell": {"a": 5.751, "b": 7.904, "c": 5.516}, "sites": [["La", "4c", 0.0616, 0.25, 0.4843], ["Rh", "4a", 0, 0, 0], ["O", "4c", 0.4759, 0.25, 0.5966], ["O", "8d", 0.2004, 0.5493, 0.6951]], "relaxed_in": "r²SCAN", "starting_structure": "a measured one from the Crystallography Open Database"}, "values": {"host_band_gap_eV": 2.13, "stable_charges": null, "transition_levels": [{"charges": "0/-1", "above_valence_band_eV": null, "below_conduction_band_eV": null}, {"charges": "-1/-3", "above_valence_band_eV": null, "below_conduction_band_eV": null}]}, "ground_state": {"method": "r²SCAN", "program": "our DFT code", "energy_above_hull_meV_per_atom": 0, "magnetic_order": "none"}, "notes_on_the_results": {"notes": ["VASP then ran HSE06 on two of the defect's structures and on the perfect cell, with the atoms held. Those are the states that were stable in r²SCAN or might become so, and the hybrid hasn't tested any other charge. The valence-band top is the perfect cell's highest level, moved by r²SCAN's step from its k-point to the true top, and the gap of 2.1 eV is HSE06's by our DFT code.", "As the Fermi level rises through the gap, the defect's charge seems to go from 0 to −1, then −3. (0/−1) isn't settled: at a charge of 0, a further hole may well be held like the one before it, but this method can't show by how much. (−1/−3) isn't settled: at a charge of −2, the search for a trapped hole found only one that has at most a quarter of its orbital on any one atom, and whose depth this method can't give. Such a carrier can still be a small polaron that one atom shares with its neighbours. By r²SCAN or r²SCAN+rVV10, with the self-interaction taken out, most that we examined had over two thirds of their orbital on seven atoms. Whatever that state's energy, the charges −1 and −3 cross 0.58 eV above the valence-band top and 1.55 eV below the conduction-band bottom. The charge of −1 may not be stable at all, since the state at a charge of −2 may lie lower. It isn't known whether the defect can turn positive.", "Counting from the valence-band top, the study from r²SCAN's energies, in the same gap, has (0/−1) not settled; (−1/−3) unsettled at 0.66 eV. Not all of that study's levels are settled.", "At a charge of −3, its 8 nearest O (at first 2.36 to 2.75 Å away) move by up to 0.3 Å outwards. At a charge of −1, with two unpaired electrons and 82% of the atoms' spin on two O and four Rh, its 8 nearest O (at first 2.36 to 2.75 Å away) move by up to 0.2 Å outwards.", "At a charge of +1 at least one starting structure didn't settle, or rearranged the whole cell, and is left out. At a charge of −1 or above, the vacancy's holes can bond the anions around it in many ways. So further starting structures brought those anions together, or moved one towards the empty site. The most promising new structures, if any, were also relaxed in r²SCAN, and count where it finds them clearly lower. A still lower one isn't ruled out. This method has missed carriers that trap themselves on low-spin Co in its oxides, so it may miss one on Rh here, and a level near a band edge may in truth be deeper.", "The remaining notes are on the crystal's structure and ground state.", "Learned potentials relaxed some other structures of this formula and put them higher, and DFT didn't calculate them, so one may still be lower.", "In our tests on compounds of Rh, Ir, Pd, Pt or Au with oxygen or a halogen, so narrow a gap in r²SCAN was typically 45 to 65% narrower than HSE06's, which may itself be too wide."]}, "run_times": {"this_property": ["Our DFT code, r²SCAN single point (20 atoms, 36 k-points): 9 s on 4 vCPUs (AMD EPYC).", "Our DFT code, HSE06 single point with band energies (20 atoms, 64 k-points, bands at 1 k-point): 3.4 min on 16 vCPUs (AMD EPYC).", "Our DFT code, r²SCAN single point with band energies (20 atoms, 90 k-points, bands at 4 k-points): 16 s on 4 vCPUs (AMD EPYC).", "Our DFT code, r²SCAN DFPT Γ-point phonons, permittivity and Born charges with their ground state (20 atoms, 96 k-points, further k-points of its own for the field's response): 2.0 min on 16 vCPUs (AMD EPYC).", "pydefect, finite-size charge corrections, 50 runs: 2 to 4 s each on 4 vCPUs, summing to 2.0 min.", "Its runs, timed or not, include those on the perfect crystal, and the semilocal search for the defect's structures."]}}